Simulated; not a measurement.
{"formula": "Sr2CuGe2O7", "space_group": "P-42_1m", "property": "infrared spectrum", "method": {"name": "r²SCAN, from the harmonic vibrations at Γ and the Born charges, with those charges from Berry phases, and with the electronic permittivity in HSE06", "program": "dft", "known_error": "In our tests of r²SCAN on 200 measured infrared and Raman lines of 41 crystals, half of the frequencies were within 1.6% and nine in ten within 7%, soft ones worst, but no intensity was compared with a measurement; none of those tests was on a magnet."}, "notes": ["In our tests HSE06's electronic permittivity was 5% below the measured one in MnO, and 7 to 25% below PBEsol+U's in four oxides.", "By symmetry, the optical modes are 10A1 + 7B1, seen in Raman spectra alone; 10B2 + 18E, seen in both Raman and infrared spectra; and 6A2, seen in neither.", "Only a few kinds of bond are examined in naming a mode's motion, so it may also stretch others.", "The lines are at their harmonic, transverse frequencies. Stability away from Γ wasn't calculated. Intensities are areas, averaged over directions and for a mole of the formula as it's written. A relative one has the largest as 100, and is null where symmetry forbids the line. Brackets give the direction of the field that is absorbed. Only the main shares of the kinetic energy are given.", "The remaining notes are on the crystal's structure and ground state.", "r²SCAN can choose the wrong magnetic order, or give one to a crystal that really has none."], "caution": "Some of these results are doubtful; see the notes after them.", "values": {"infrared_active_lines": 28, "strongest_line_cm-1": 706, "its_intensity_km_per_mol": 1840, "total_intensity_km_per_mol": 6888, "highest_polar_longitudinal_frequency_cm-1": 849, "lines": [{"frequency_cm-1": 8, "symmetry": "E (⊥ c)", "relative_intensity": 0, "raman_active": true, "kinetic_energy": "O 62%, Sr 23%"}, {"frequency_cm-1": 26, "symmetry": "B1", "relative_intensity": null, "raman_active": true, "kinetic_energy": "Cu 64%, Sr 21%"}, {"frequency_cm-1": 29, "symmetry": "A2", "relative_intensity": null, "raman_active": false, "kinetic_energy": "O 51%, Sr 43%"}, {"frequency_cm-1": 71, "symmetry": "B1", "relative_intensity": null, "raman_active": true, "kinetic_energy": "Sr 77%"}, {"frequency_cm-1": 75, "symmetry": "B2 (∥ c)", "relative_intensity": 0, "raman_active": true, "kinetic_energy": "Cu 81%"}, {"frequency_cm-1": 86, "symmetry": "E (⊥ c)", "relative_intensity": 6, "raman_active": true, "kinetic_energy": "Sr 62%, O 18%, Ge 16%"}, {"frequency_cm-1": 110, "symmetry": "E (⊥ c)", "relative_intensity": 0, "raman_active": true, "kinetic_energy": "Ge 58%, O 28%"}, {"frequency_cm-1": 112, "symmetry": "A1", "relative_intensity": null, "raman_active": true, "kinetic_energy": "Sr 96%"}, {"frequency_cm-1": 113, "symmetry": "E (⊥ c)", "relative_intensity": 4, "raman_active": true, "kinetic_energy": "Sr 68%"}, {"frequency_cm-1": 122, "symmetry": "B1", "relative_intensity": null, "raman_active": true, "kinetic_energy": "O 53%, Ge 32%"}, {"frequency_cm-1": 126, "symmetry": "A2", "relative_intensity": null, "raman_active": false, "kinetic_energy": "Sr 51%, O 25%, Ge 24%"}, {"frequency_cm-1": 128, "symmetry": "A1", "relative_intensity": null, "raman_active": true, "kinetic_energy": "Sr 50%, Ge 29%, O 21%"}, {"frequency_cm-1": 138, "symmetry": "E (⊥ c)", "relative_intensity": 0, "raman_active": true, "kinetic_energy": "Sr 39%, O 31%, Ge 20%"}, {"frequency_cm-1": 142, "symmetry": "A1", "relative_intensity": null, "raman_active": true, "kinetic_energy": "Ge 41%, Sr 34%, O 25%"}, {"frequency_cm-1": 157, "symmetry": "B2 (∥ c)", "relative_intensity": 17, "raman_active": true, "kinetic_energy": "Sr 62%, O 22%, Ge 16%"}, {"frequency_cm-1": 165, "symmetry": "E (⊥ c)", "relative_intensity": 1, "raman_active": true, "kinetic_energy": "Sr 53%, Ge 21%, O 20%"}, {"frequency_cm-1": 174, "symmetry": "B2 (∥ c)", "relative_intensity": 3, "raman_active": true, "kinetic_energy": "Sr 89%"}, {"frequency_cm-1": 188, "symmetry": "E (⊥ c)", "relative_intensity": 7, "raman_active": true, "kinetic_energy": "O 44%, Cu 35%"}, {"frequency_cm-1": 191, "symmetry": "A2", "relative_intensity": null, "raman_active": false, "kinetic_energy": "O 78%, Ge 19%"}, {"frequency_cm-1": 204, "symmetry": "A1", "relative_intensity": null, "raman_active": true, "kinetic_energy": "O 55%, Ge 31%"}, {"frequency_cm-1": 211, "symmetry": "E (⊥ c)", "relative_intensity": 5, "raman_active": true, "kinetic_energy": "Cu 60%, O 28%"}, {"frequency_cm-1": 220, "symmetry": "B1", "relative_intensity": null, "raman_active": true, "kinetic_energy": "O 100%"}, {"frequency_cm-1": 221, "symmetry": "B2 (∥ c)", "relative_intensity": 0, "raman_active": true, "kinetic_energy": "Ge 55%, O 44%"}, {"frequency_cm-1": 229, "symmetry": "A1", "relative_intensity": null, "raman_active": true, "kinetic_energy": "O 88%"}, {"frequency_cm-1": 243, "symmetry": "E (⊥ c)", "relative_intensity": 2, "raman_active": true, "kinetic_energy": "O 89%"}, {"frequency_cm-1": 273, "symmetry": "E (⊥ c)", "relative_intensity": 0, "raman_active": true, "kinetic_energy": "O 77%, Cu 17%"}, {"frequency_cm-1": 276, "symmetry": "B2 (∥ c)", "relative_intensity": 0, "raman_active": true, "kinetic_energy": "O 85%"}, {"frequency_cm-1": 302, "symmetry": "B1", "relative_intensity": null, "raman_active": true, "kinetic_energy": "O 74%, Ge 25%"}, {"frequency_cm-1": 302, "symmetry": "E (⊥ c)", "relative_intensity": 81, "raman_active": true, "kinetic_energy": "O 75%, Ge 24%"}, {"frequency_cm-1": 313, "symmetry": "A2", "relative_intensity": null, "raman_active": false, "kinetic_energy": "O 65%, Ge 32%"}, {"frequency_cm-1": 346, "symmetry": "B1", "relative_intensity": null, "raman_active": true, "kinetic_energy": "O 79%"}, {"frequency_cm-1": 360, "symmetry": "E (⊥ c)", "relative_intensity": 32, "raman_active": true, "kinetic_energy": "O 90%"}, {"frequency_cm-1": 364, "symmetry": "A1", "relative_intensity": null, "raman_active": true, "kinetic_energy": "O 71%, Ge 28%"}, {"frequency_cm-1": 389, "symmetry": "B2 (∥ c)", "relative_intensity": 7, "raman_active": true, "kinetic_energy": "O 89%"}, {"frequency_cm-1": 397, "symmetry": "E (⊥ c)", "relative_intensity": 1, "raman_active": true, "kinetic_energy": "O 74%, Ge 16%"}, {"frequency_cm-1": 424, "symmetry": "A2", "relative_intensity": null, "raman_active": false, "kinetic_energy": "O 96%"}, {"frequency_cm-1": 456, "symmetry": "B2 (∥ c)", "relative_intensity": 12, "raman_active": true, "kinetic_energy": "O 75%, Ge 23%"}, {"frequency_cm-1": 457, "symmetry": "A1", "relative_intensity": null, "raman_active": true, "kinetic_energy": "O 81%, Ge 19%"}, {"frequency_cm-1": 469, "symmetry": "E (⊥ c)", "relative_intensity": 0, "raman_active": true, "kinetic_energy": "O 78%"}, {"frequency_cm-1": 499, "symmetry": "B2 (∥ c)", "relative_intensity": 16, "raman_active": true, "kinetic_energy": "O 73%, Ge 26%"}, {"frequency_cm-1": 506, "symmetry": "A1", "relative_intensity": null, "raman_active": true, "kinetic_energy": "O 79%, Ge 21%"}, {"frequency_cm-1": 706, "symmetry": "E (⊥ c)", "relative_intensity": 100, "raman_active": true, "kinetic_energy": "O 81%, Ge 19%", "motion": "stretches Ge–O"}, {"frequency_cm-1": 710, "symmetry": "E (⊥ c)", "relative_intensity": 30, "raman_active": true, "kinetic_energy": "O 91%", "motion": "stretches Ge–O"}, {"frequency_cm-1": 753, "symmetry": "B1", "relative_intensity": null, "raman_active": true, "kinetic_energy": "O 86%", "motion": "stretches Ge–O"}, {"frequency_cm-1": 771, "symmetry": "E (⊥ c)", "relative_intensity": 3, "raman_active": true, "kinetic_energy": "O 84%, Ge 16%", "motion": "stretches Ge–O"}, {"frequency_cm-1": 771, "symmetry": "B2 (∥ c)", "relative_intensity": 28, "raman_active": true, "kinetic_energy": "O 89%", "motion": "stretches Ge–O"}, {"frequency_cm-1": 775, "symmetry": "A1", "relative_intensity": null, "raman_active": true, "kinetic_energy": "O 91%", "motion": "stretches Ge–O"}, {"frequency_cm-1": 805, "symmetry": "B2 (∥ c)", "relative_intensity": 10, "raman_active": true, "kinetic_energy": "O 87%", "motion": "stretches Ge–O"}, {"frequency_cm-1": 812, "symmetry": "A2", "relative_intensity": null, "raman_active": false, "kinetic_energy": "O 85%, Ge 15%", "motion": "stretches Ge–O"}, {"frequency_cm-1": 817, "symmetry": "A1", "relative_intensity": null, "raman_active": true, "kinetic_energy": "O 87%", "motion": "stretches Ge–O"}, {"frequency_cm-1": 837, "symmetry": "E (⊥ c)", "relative_intensity": 7, "raman_active": true, "kinetic_energy": "O 95%", "motion": "stretches Ge–O"}]}, "structure": {"cell": {"a": 8.295, "c": 5.209}, "sites": [["Sr", "4e", 0.1652, 0.6652, 0.4906], ["Cu", "2a", 0, 0, 0], ["Ge", "4e", 0.3595, 0.8595, 0.033], ["O", "2c", 0, 0.5, 0.8281], ["O", "4e", 0.3656, 0.8656, 0.7025], ["O", "8f", 0.0852, 0.1809, 0.8131]], "relaxed_in": "r²SCAN", "starting_structure": "a calculated one from the Materials Project"}, "ground_state": {"method": "r²SCAN", "program": "dft", "energy_above_hull_meV_per_atom": 49, "magnetic_order": "antiferromagnetic"}, "notes_on_the_results": {"notes": ["The second strongest line, at 302 cm⁻¹, is 81% as strong as the strongest, so a small error could make them change places.", "The Born charges, as means over directions and each element's atoms, are 2.50 for Sr, 2.36 for Cu, 3.14 for Ge and −1.95 for O. A line's dipole needn't follow from the mean Born charges, since their principal values run from 1.41 to 2.83 for Cu and from −3.16 to −1.33 for O.", "The polar mode at 8 cm⁻¹ is so soft that a small error in the forces would move it far.", "The lowest vibration at Γ, at 8 cm⁻¹, is too near zero to tell whether the crystal would distort.", "The stiffness against its softest strain is too small, or too uncertain, to tell whether the structure is mechanically stable.", "The remaining notes are on the crystal's structure and ground state.", "Without a U, the gap in r²SCAN of a compound with moments on an open d shell can be several times too narrow."]}, "run_times": {"this_property": ["r²SCAN finite-difference Γ-point phonons with their ground state, 2 runs (24 atoms, spin-polarised): 38 min (72 k-points) and 80 min (250 k-points) on 16 vCPUs (AMD EPYC).", "r²SCAN single point with Berry-phase polarisation, 24 runs (24 atoms, 175 k-points, spin-polarised): 2.5 to 9.1 min each on 16 vCPUs, summing to 2.3 h.", "HSE06 single point (24 atoms, 24 k-points, spin-polarised): 70 s on 16 vCPUs (AMD EPYC).", "HSE06 DFPT permittivity and Born charges with their ground state (24 atoms, 24 k-points, spin-polarised): 29 min on 32 vCPUs (AMD EPYC).", "Together these used 84 vCPU-hours."]}}